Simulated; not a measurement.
{"formula": "K2Zn(H2P2O7)2·2H2O", "space_group": "P-1", "property": "point defect", "of": {"defect": "Al on Zn's site"}, "method": {"name": "HSE06 supercell at one k-point, with the atoms held where r²SCAN left them after a search in PBEsol, and corrected for its size", "program": "VASP 6.6.1, with our DFT code for the band gap and the permittivities, and pydefect 0.10.1 for the correction"}, "notes": ["Charges from +1 to −1 were calculated, in a supercell of 93 atoms whose images lie 9.6 Å apart. There, at one mean-value k-point, away from Γ, VASP relaxed eleven defect structures with PBEsol, and then, with r²SCAN, the best at each charge that the defect held. A relaxation stops, often at its first step in the second functional, once it is predicted to gain under 4 meV more in the first or 8 meV in the second, and that gain is counted. One that runs out of steps may have up to 50 meV left. The size correction (after Kumagai and Oba) uses a static permittivity of 5.1 to 6.6 by axis.", "Only the nearest neighbours are listed, so longer bonds may be left out.", "The remaining notes are on the crystal's structure and ground state.", "The gap in r²SCAN is typically 20 to 30% too narrow, by our tests."], "caution": "Some of these results are doubtful; see the notes after them.", "structure": {"cell": {"a": 6.835, "b": 7.364, "c": 7.549, "alpha": 80.39, "beta": 72.46, "gamma": 82.96}, "sites": [["K", "2i", 0.3898, 0.7611, 0.2008], ["Zn", "1a", 0, 0, 0], ["H", "2i", 0.113, 0.3133, 0.7837], ["H", "2i", 0.1278, 0.1747, 0.642], ["H", "2i", 0.2508, 0.4529, 0.0315], ["H", "2i", 0.4477, 0.2259, 0.4266], ["P", "2i", 0.179, 0.2232, 0.2539], ["P", "2i", 0.2502, 0.6873, 0.7409], ["O", "2i", 0.0487, 0.2084, 0.7657], ["O", "2i", 0.0626, 0.7345, 0.6484], ["O", "2i", 0.2079, 0.1046, 0.1027], ["O", "2i", 0.2432, 0.8242, 0.8697], ["O", "2i", 0.2417, 0.488, 0.8317], ["O", "2i", 0.2661, 0.1433, 0.413], ["O", "2i", 0.2671, 0.4153, 0.1639], ["O", "2i", 0.4343, 0.7099, 0.5591]], "relaxed_in": "r²SCAN", "starting_structure": "a measured one from the Crystallography Open Database"}, "values": {"host_band_gap_eV": 7.13, "stable_charges": [1, 0], "further_charges_may_be_stable": true, "transition_levels": [{"charges": "+1/0", "above_valence_band_eV": null, "below_conduction_band_eV": null}]}, "ground_state": {"method": "r²SCAN", "program": "our DFT code", "energy_above_hull_meV_per_atom": 0, "magnetic_order": "none"}, "notes_on_the_results": {"notes": ["VASP then ran HSE06 on two of the defect's structures and on the perfect cell, with the atoms held. Those are the states that were stable in r²SCAN or might become so, and the hybrid hasn't tested any other charge. The valence-band top is the perfect cell's highest level, moved by r²SCAN's step from its k-point to the true top, and the gap of 7.1 eV is HSE06's by our DFT code.", "As the Fermi level rises through the gap, the defect's charge goes from +1 to 0. (+1/0) isn't settled: at a charge of 0, the study in r²SCAN, with self-interaction taken out, traps its electron, and the hybrid binds it less than that study does, and by under 0.6 eV if at all, on a structure from that study. It isn't known whether the defect can turn negative.", "Counting from the valence-band top, the study from r²SCAN's energies, in the same gap, has (+1/0) at 5.40 eV. That study's energy at a charge of 0 isn't plain r²SCAN's, whose self-interaction tends to spread a carrier. The trapped electron's energy is taken from its orbital, as calculated in the same structure without that carrier. Not all of that study's levels are settled.", "At a charge of +1, it has 6 O at 1.88 to 1.93 Å, where Zn had 6 O at 2.08 to 2.11 Å.", "With self-interaction taken out, the study in r²SCAN traps an electron 1.73 eV from the conduction-band bottom, at a charge of 0. Methods can differ by half an eV or more on such a carrier, even on one structure.", "At a charge of −1 the extra electrons spread widely from each of the search's usual starting structures that settled in PBEsol, whose conduction band lies too low. So four distorted starting structures were relaxed again at a k-point where that band lies 0.65 eV higher. The lowest structure that kept those electrons localised was relaxed in r²SCAN at the usual k-point, and kept them there too.", "These further numbers aren't settled. A state at a charge of 0 isn't counted, since a carrier is bound less than in r²SCAN with its self-interaction taken out. If it is counted, then by HSE06's own states, at +1 and 0, (+1/0) lies 0.38 eV below the conduction-band bottom.", "No starting structure put a second electron into the first one's distortion, so a state with two may lie lower than any here, which would deepen its level or add one.", "HSE06 often makes so wide a gap too narrow, by a few tenths of an eV or, in the widest, by over 2 eV, so levels may lie further from one edge or both than is given, and one just inside the true gap may be missed."], "on_the_method": {"known_error": "Twenty donors' levels were 0.13 eV from measured ones on average, but the eight deeper than 0.1 eV were 0.3 off and the worst 1.2."}}, "run_times": {"this_property": ["Our DFT code, r²SCAN single point (31 atoms, 36 k-points): 9 s on 16 vCPUs (AMD EPYC).", "Our DFT code, HSE06 single point with band energies (31 atoms, 3×3×3 k-mesh, bands at 1 k-point): 2.9 min on 16 vCPUs (AMD EPYC).", "Our DFT code, r²SCAN single point with band energies (31 atoms, 60 k-points, bands at 4 k-points): 11 s on 16 vCPUs (AMD EPYC).", "Our DFT code, r²SCAN DFPT Γ-point phonons, permittivity and Born charges with their ground state (31 atoms, 36 k-points, further k-points of its own for the field's response): 97 s on 16 vCPUs (AMD EPYC).", "pydefect, finite-size charge corrections, 15 runs: 2 to 3 s each on 4 vCPUs, summing to 38 s.", "Its runs, timed or not, include those on the perfect crystal, and the semilocal search for the defect's structures."]}}